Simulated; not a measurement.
{"formula": "SrWO4", "space_group": "I4_1/a", "property": "a calculation that gave no result", "of": {"calculation": "a core-hole calculation", "settings": {"element": "W"}}, "method": {"name": "a core-hole calculation, for the crystal as relaxed in r²SCAN", "program": "VASP 6.6.1"}, "notes": ["The remaining notes are on the crystal's structure and ground state.", "In a wide-gap oxide of Ti, V, Nb, Ta, Mo or W, the gap in r²SCAN is typically 0 to 15% below the measured edge of absorption, by our tests."], "structure": {"origin_choice": 2, "cell": {"a": 5.431, "c": 11.936}, "sites": [["Sr", "4a", 0, 0.25, 0.125], ["W", "4b", 0, 0.25, 0.625], ["O", "16f", 0.1411, 0.015, 0.7076]], "relaxed_in": "r²SCAN", "starting_structure": "a calculated one from the Materials Project"}, "ground_state": {"method": "r²SCAN", "program": "our DFT code", "energy_above_hull_meV_per_atom": 0, "magnetic_order": "none"}, "notes_on_the_results": {"notes": ["The electrons did not reach self-consistency."]}, "run_times": {"this_calculation": ["VASP, r²SCAN ground state with its core levels (12 atoms, 200 k-points): 90 s on 16 vCPUs (AMD EPYC).", "VASP, r²SCAN ΔSCF core-level binding energy from a ground state and a core-hole run, with its SCF unconverged (96 atoms, 9 k-points): 22 min on 16 vCPUs (AMD EPYC).", "Together these used 6.2 vCPU-hours."]}}